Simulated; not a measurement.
{"formula": "V2Mo5", "space_group": "C2/m", "property": "electric field gradients and quadrupole couplings", "method": {"name": "r²SCAN", "program": "dft", "known_error": "In our tests on 74 crystals, 83 quadrupole couplings of various elements lay typically 10% from the measured ones, and within 25% four times in five, though small ones can be far off."}, "notes": ["The gradients are for atoms at rest. Vzz is the tensor's principal value of largest size. A coupling is the size of eQVzz/h, for the isotope's tabulated quadrupole moment Q (Stone, IAEA, INDC(NDS)-0833, 2021). A site's number counts its element's sites in the structure's order."], "caution": "Some of these results are doubtful; see the notes after them.", "values": {"sites": {"V": {"Vzz_1e21_V_per_m2": -0.22, "asymmetry": 0.93, "Vzz_axis": "at 41° to its shortest bond (to Mo)", "isotope": "51V", "quadrupole_coupling_size_MHz": 0.276, "highest_NQR_line_MHz": 0.054}, "Mo1": {"Vzz_1e21_V_per_m2": 0.59, "asymmetry": 0.76, "isotope": "95Mo", "quadrupole_coupling_size_MHz": 0.312, "highest_NQR_line_MHz": 0.086}, "Mo2": {"Vzz_1e21_V_per_m2": null}, "Mo3": {"Vzz_1e21_V_per_m2": -0.47, "asymmetry": 0.82, "isotope": "95Mo", "quadrupole_coupling_size_MHz": 0.248, "highest_NQR_line_MHz": 0.068}}}, "structure": {"cell": {"a": 9.796, "b": 3.102, "c": 6.929, "beta": 98.04}, "sites": [["V", "4i", 0.4293, 0, 0.2873], ["Mo", "2a", 0, 0, 0], ["Mo", "4i", 0.1418, 0, 0.4297], ["Mo", "4i", 0.2858, 0, 0.8565]], "relaxed_in": "r²SCAN", "starting_structure": "a calculated one from the Alexandria database"}, "ground_state": {"method": "r²SCAN", "program": "dft", "energy_above_hull_meV_per_atom": 2, "magnetic_order": "none"}, "notes_on_the_results": {"notes": ["In 10²¹ V/m², Vzz comes out as −0.26 (asymmetry 0.09) at Mo2. That isn't given as a value, since it changes much with the k-points.", "At V, a coarser mesh of k-points changes the gradient by 15%.", "By Löwdin's projections, V's d orbitals hold 3.87 electrons, and dxy + dx²−y² − (dxz + dyz)/2 − dz² is −0.03, with z along the axis of Vzz. These counts move charge from anions to cations, so they compare only between sites with like neighbours, and to about 0.03 electron. A positive imbalance makes Vzz more positive, but uneven p orbitals, which aren't counted, often outweigh it.", "At Mo1 and Mo3, a coarser mesh of k-points may change the gradient by up to a quarter, or by 0.04 × 10²¹ V/m² where it is small.", "Where the asymmetry is near 1, Vzz's sign and axis say little."]}, "run_times": {"this_property": ["r²SCAN single point with electric field gradients, 2 runs (7 atoms): 12 s (1,920 k-points) and 27 s (4,056 k-points) on 16 vCPUs (AMD EPYC).", "r²SCAN single point (7 atoms, 960 k-points): 11 s on 16 vCPUs (AMD EPYC).", "Together these used 13 vCPU-minutes."]}}